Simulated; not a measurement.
{"formula": "Ti3ZnAl", "space_group": "Cmcm", "property": "orbital make-up of the electronic states", "method": {"name": "r²SCAN, with Löwdin's projections of the states", "program": "our DFT code", "known_error": "In our tests on 61 crystals, our DFT code and VASP agreed within 0.05 eV on a centre and 1 point on a share nine times in ten, but another choice of orbitals often changes a share by 10 to 60% of itself, and typically moves a centre by 0.1 eV, or by 0.3 for an early metal's d and 0.7 for a metal's p."}, "notes": ["Our DFT code projects the states on free atoms' orbitals, made orthogonal by Löwdin's method, and our own script averages over energy, so counts and shares are approximate.", "A shell's centre is the mean energy of the middle 80% of its filled states, over all its element's atoms, and its marks are the means around their 10% and 90% points. Its count includes its share of the bonds, so a formally empty shell has one too.", "In our tests against measurement (in arXiv:1505.05245 and arXiv:2007.11150), r²SCAN put the d states of Zn and Cd 1.6 to 3.2 eV too high.", "Energies are from the Fermi level, and states are counted down to −17 eV. A shell may have gaps between its marks, so its centre is a mean and needn't be a level. Weight in a distant band can pull a mark far out, and the centre too.", "Densities of states are of both spins, and are converged to about 5%, except beside narrow peaks and in dips. Those at the Fermi level are averaged over about 0.1 eV, so beside a steep edge they take in its tail.", "The rest of the states lies in shells that aren't named, such as most elements' outer s, or in no orbital, as between the atoms. Most metals' empty p shells aren't projected on, so their neighbours' counts and shares take in part of that weight.", "The remaining notes are on the crystal's structure and ground state.", "r²SCAN can give a metal moments that are too large, or that the real one lacks, and can choose the wrong order."], "values": {"filled_shells": {"Ti 3d": {"electrons_per_atom": 3.0, "centre_eV": -1.33, "lower_mark_eV": -3.2, "upper_mark_eV": -0.3}, "Zn 3d": {"electrons_per_atom": 9.9, "centre_eV": -7.27, "lower_mark_eV": -7.5, "upper_mark_eV": -7.1}, "Al 3p": {"electrons_per_atom": 2.9, "centre_eV": -2.75, "lower_mark_eV": -6.3, "upper_mark_eV": -0.7}}, "states_at_the_fermi_level_per_eV_per_atom": 0.46, "mean_states_per_eV_per_atom_in_ranges_from_the_fermi_level": {"−1.5 to 0 eV": 0.96, "−0.3 to 0 eV": 0.8, "0 to 0.3 eV": 0.39, "0 to 1.5 eV": 0.76}, "shares_at_the_fermi_level_percent": {"Ti 3d": 83, "Al 3p": 8, "the rest": 9}, "states_at_the_fermi_level_per_eV_per_atom_of_its_element": {"Ti 3d": 0.63, "Zn 3d": 0.011, "Al 3p": 0.19}}, "structure": {"cell": {"a": 3.889, "b": 21.329, "c": 3.891}, "sites": [["Ti", "4c", 0, 0.0516, 0.25], ["Ti", "4c", 0, 0.2503, 0.25], ["Ti", "4c", 0, 0.4476, 0.25], ["Zn", "4c", 0, 0.8477, 0.25], ["Al", "4c", 0, 0.652, 0.25]], "relaxed_in": "r²SCAN", "starting_structure": "a calculated one from the Alexandria database"}, "ground_state": {"method": "r²SCAN", "program": "our DFT code", "energy_above_hull_meV_per_atom": 23, "magnetic_order": "antiferromagnetic"}, "notes_on_the_results": {"notes": ["Within 1.5 eV of the Fermi level the density of states, per eV and atom and averaged over about 0.1 eV, is highest (1.19) at −1.35 eV. It stays above half of that from −2.28 to −0.08 eV, which reaches beyond those 1.5 eV. Within 1.5 eV of the Fermi level it is lowest (0.38) at +0.10 eV."]}, "run_times": {"this_property": ["Our DFT code, r²SCAN single point with density of states (20 atoms, 243 k-points, 1,156-point k-mesh for the density of states, spin-polarised): 96 s on 16 vCPUs (AMD EPYC)."]}}